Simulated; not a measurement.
{"formula": "Ba2SrFe2O6", "space_group": "I4/mmm", "property": "electronic permittivity and Born charges", "method": {"name": "HSE06 perturbation theory, with the ions held, on the structure from r²SCAN+U (U = 2.5 eV on Fe), in its magnetic order and averaged over that order's domains", "program": "dft", "known_error": "In our tests of HSE06 on 15 magnetic insulators, beside four in which it gave no value or didn't finish, the electronic permittivity was typically 6% from the measured one, and no crystal's mean error was much over 10%, except in two compounds of Eu, whose values were 20 and 51% too high."}, "notes": ["The indices and the reflectance, at normal incidence, hold well below the gap and above the vibrations, and the polarisability is by Clausius and Mossotti's relation. A single permittivity is a mean over directions, and the single index and the reflectance follow from the mean electronic permittivity. The principal indices are listed lowest first, and the birefringence is their spread.", "Tensors have x along a and y in the plane of a and b, and a Born tensor is that of the atom at its site's listed position, with a row for each direction of the field. An element's sites are numbered in the structure's order.", "The structure's stability wasn't tested in HSE06.", "The remaining notes are on the crystal's structure and ground state.", "In our tests on oxides, the gap in r²SCAN with a U missed measured ones by 0.5 eV on average, and was about as often too wide as too narrow.", "r²SCAN+U can choose the wrong magnetic order, or give one to a crystal that really has none."], "structure": {"cell": {"a": 3.971, "c": 20.779}, "sites": [["Ba", "4e", 0, 0, 0.1789], ["Sr", "2a", 0, 0, 0], ["Fe", "4e", 0, 0, 0.4026], ["O", "4e", 0, 0, 0.3109], ["O", "8g", 0, 0.5, 0.0803]], "relaxed_in": "r²SCAN+U (U = 2.5 eV on Fe)", "starting_structure": "a calculated one from the Open Quantum Materials Database"}, "values": {"electronic_permittivity": 4.38, "refractive_index": 2.09, "principal_refractive_indices": [1.974, 2.148, 2.148], "birefringence": 0.174, "reflectance_below_the_gap": 0.125, "electronic_polarisability_Å3_per_formula_unit": 20.7, "electronic_permittivity_tensor": [[4.62, 0, 0], [0, 4.62, 0], [0, 0, 3.9]], "born_charges_e": [{"site": "Ba", "mean": 2.62, "tensor": [[2.64, 0, 0], [0, 2.64, 0], [0, 0, 2.57]]}, {"site": "Sr", "mean": 2.57, "tensor": [[2.17, 0, 0], [0, 2.17, 0], [0, 0, 3.36]]}, {"site": "Fe", "mean": 3.44, "tensor": [[4.18, 0, 0], [0, 4.18, 0], [0, 0, 1.96]]}, {"site": "O1", "mean": -2.28, "tensor": [[-2.05, 0, 0], [0, -2.05, 0], [0, 0, -2.74]]}, {"site": "O2", "mean": -2.53, "tensor": [[-3.74, 0, 0], [0, -2.12, 0], [0, 0, -1.74]]}]}, "ground_state": {"method": "r²SCAN+U", "program": "dft", "energy_above_hull_meV_per_atom": 0, "magnetic_order": "antiferromagnetic"}, "run_times": {"this_property": ["HSE06 single point (22 atoms, 24 k-points, spin-polarised): 45 s on 16 vCPUs (Intel Xeon).", "HSE06 DFPT permittivity and Born charges with their ground state (22 atoms, 24 k-points, further k-points of its own for the field's response, spin-polarised): 6.5 min on 32 vCPUs (Intel Xeon).", "Together these used 3.7 vCPU-hours."]}}